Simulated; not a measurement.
{"title": "an adsorbed Cu atom taking Cl from the terrace, and leaving as CuCl, on Cu(100) with 1 Cl on the cell's terrace", "sort": "a metal adatom's uptake of a ligand, and its desorption", "process": "chemical etching, by neutral molecules or atoms in a vacuum, with no ions, light or solvent", "equation": "*Cu + *Cl → CuCl(g)", "notation": "A star marks an atom or group that is bound to the metal, and (g) one molecule in the gas. The adatom is written with every ligand that touches it, whether or not that also touches the terrace.", "surface": "Cu(100), with one Cu adatom as *Cu, and 1 further Cl on the terrace in each cell (1.0 per nm²). A learned potential relaxed 168 arrangements, and DFT 2 of the lowest that have just those ligands on the adatom, a further Cl near it and a whole terrace. The lowest that kept those ligands and the terrace in DFT is used, and another form may be lower.", "series": [{"series": "A metal's adatom takes a ligand from the terrace and desorbs (the element that it takes: Cl; the atoms of that element that it already has: 0; its other ligands, which are O atoms: 0; the atoms of that element on the cell's terrace: 1)", "what_changes": "the metal and its face", "here": "Cu on Cu(100)"}, {"series": "A metal's adatom takes a ligand from the terrace and desorbs (the metal and its face: Cu on Cu(100); the atoms of that element that it already has: 0; its other ligands, which are O atoms: 0; the atoms of that element on the cell's terrace: 1)", "what_changes": "the element that it takes", "here": "Cl"}, {"series": "A metal's adatom takes a ligand from the terrace and desorbs (the metal and its face: Cu on Cu(100); the element that it takes: Cl; its other ligands, which are O atoms: 0; the atoms of that element on the cell's terrace: 1)", "what_changes": "the atoms of that element that it already has", "here": 0}], "method": {"slab": "The slab was cut from the bulk crystal, with 4 atomic layers. The lowest 2 are held at the bulk's places. For this record DFT relaxed all but the 32 held atoms of the slab's 66 (Cu₆₅Cl), in a periodic cell of 10.07 by 10.07 Å at 90° (1.01 nm²) that is 20 Å high.", "dft": "Plane-wave PAW DFT, with a cutoff of 510 eV (around which the plane waves fade out), a 4×4 mesh of k-points shifted from Γ by 0.5 and 0.5 of a step, Gaussian smearing of 0.2 eV and a dipole correction. Each gas is one molecule in a box, at the same cutoff. Structures were converged on r²SCAN+rVV10's own forces, to 0.03 eV/Å unless a doubt says otherwise, by our optimiser, in which a learned potential only chooses the next point. Each energy is then a single point with a search for lower electronic states, magnetic ones included. The values in rev-vdW-DF2 and RPBE are such single points on r²SCAN+rVV10's structures, and not those methods' own minima or saddles. RPBE has no dispersion term, so can put a state that dispersion binds, as it does a large adsorbed molecule, far too high.", "search": "Paths were searched with the potential PET-MAD (PET-MAD-S 1.6, learned from r²SCAN without spin), with D3(BJ) added. From 2 choices of reacting atoms it relaxed 96 poses with the bonds half made, tried to climb from 4 of them to saddles, and drove the bonds from 10 other starts, and found 14 paths, repeats included. The choices were of these sorts: with Cl pulled along the terrace; with Cl pulled off the terrace. 3 of the lowest paths were then tried in DFT. The record gives the lowest, preferring those without side reactions. Each saddle has a negative curvature in DFT, and was followed down on both sides. A lower path, or another reaction altogether, may exist. Beside those counts, a second search from 24 new starts, with another learned potential, offered DFT one further path. Lastly, a learned potential tried 110 hops, turns and uptakes, in search of a lower route, with any minima that the terrace's symmetry or an exchange of like atoms relates taken as one. That gave none.", "zero_point_terms": "They are harmonic, from the vibrations of 10 atoms at and around the reacting bonds, with all the others held.", "warnings": "The optimiser's points go through the program's interface for dynamics, which can warn of a trajectory's energy whenever the search jumps to an unrelated structure. A real change of electronic state at a given structure shows against its single point, and is then listed as a doubt."}, "known_errors": ["This sort of step hasn't been checked against measurements. In a related check of 14 measured bonds of H, O, Cl and I atoms to metals, r²SCAN+rVV10 overbound by a mean 12% (28% in the four with a halogen), where RPBE erred by 5%.", "In 25 such steps whose site and path were searched again, from other seeds and harder, the barrier moved by a mean 0.09 eV (16%). It fell by 0.1 to 0.2 eV in four, and rose by 0.1 to 0.5 eV in six. ", "Energies are electronic ones, extrapolated to no smearing, with no zero-point, thermal or entropy terms and no spin–orbit coupling. They hold for this slab and coverage, and the slab's size wasn't varied for this case.", "The adatom stands for one that a step edge, an ion or earlier etching has supplied, and the cost of making it isn't included. Real metals often etch through a thicker reacted layer, or as dimers and trimers, which weren't calculated."], "reacting_bonds": {"mechanism_searched": "The adatom binds one more Cl, which may also stay bound to the terrace. The path ends at the adsorbed CuCl, if that has a minimum, and the desorption is then given only as an energy.", "bonds_to_form": ["Cu65–Cl66"], "bonds_free_to_break_or_stay": ["Cu51–Cl66", "Cu52–Cl66", "Cu55–Cl66", "Cu56–Cl66"]}, "outcome": "One saddle was found on the path. The step's largest rise is from the surface before the step to the products apart. The barrier counts from before a move of 2.6 Å to the path's start, whose own saddle wasn't located. At the path's end the new ligand is on 1 terrace atom.", "values": [{"quantity": "barrier", "definition": "The energy of the saddle less that of the surface before the step.", "eV": {"r²SCAN+rVV10": 0.23, "rev-vdW-DF2": 0.21, "RPBE": 0.19}, "agreement": "The slab's 2 methods with dispersion span 0.02 eV, or 9% of r²SCAN+rVV10's value.", "zero_point_term_to_add_eV": {"r²SCAN+rVV10": -0.01}}, {"quantity": "reverse barrier", "definition": "The energy of the saddle less that of the path's end.", "eV": {"r²SCAN+rVV10": 0.08, "rev-vdW-DF2": 0.1, "RPBE": 0.19}, "agreement": "The slab's 2 methods with dispersion span 0.02 eV.", "zero_point_term_to_add_eV": {"r²SCAN+rVV10": -0.02}}, {"quantity": "largest rise", "definition": "Each method's own largest rise from one state to a later one, between the reactants and the products, among the states that it calculated. In r²SCAN+rVV10 it's from the surface before the step to the products apart.", "eV": {"r²SCAN+rVV10": 3.4, "rev-vdW-DF2": 2.81, "RPBE": 1.92}, "agreement": "The slab's 2 methods with dispersion span 0.59 eV, or 17% of r²SCAN+rVV10's value.", "zero_point_term_to_add_eV": {"r²SCAN+rVV10": -0.03}}, {"quantity": "reaction energy", "definition": "The energy of the products apart less that of the surface before the step. It's negative where the step releases energy. The surface after was relaxed from this path's end, and may not be in its lowest form.", "eV": {"r²SCAN+rVV10": 3.4, "rev-vdW-DF2": 2.81, "RPBE": 1.91}, "agreement": "The slab's 2 methods with dispersion agree on the sign, and span 0.59 eV, or 17% of r²SCAN+rVV10's value. RPBE, without dispersion, has the same sign as r²SCAN+rVV10.", "zero_point_term_to_add_eV": {"r²SCAN+rVV10": -0.03}}, {"quantity": "reaction energy before anything leaves", "definition": "The energy of the path's end less that of the surface before the step. The path's end may not be the adsorbed product's lowest form.", "eV": {"r²SCAN+rVV10": 0.15, "rev-vdW-DF2": 0.11, "RPBE": -0.01}, "agreement": "The slab's 2 methods with dispersion agree on the sign, and span 0.04 eV, or 27% of r²SCAN+rVV10's value.", "zero_point_term_to_add_eV": {"r²SCAN+rVV10": 0.01}}, {"quantity": "desorption energy of what leaves", "definition": "The energy of the products apart less that of the path's end. It includes the surface's relaxation afterwards, and no barrier to it was searched for. The path's end may not be the adsorbed product's lowest form.", "eV": {"r²SCAN+rVV10": 3.25, "rev-vdW-DF2": 2.69, "RPBE": 1.92}, "agreement": "The slab's 2 methods with dispersion agree on the sign, and span 0.56 eV, or 17% of r²SCAN+rVV10's value. RPBE, without dispersion, has the same sign as r²SCAN+rVV10.", "zero_point_term_to_add_eV": {"r²SCAN+rVV10": -0.03}}], "rate_constants": {"about": "log₁₀ of rates in s⁻¹ over one saddle at one site, by harmonic transition-state theory. Each takes its method's energies, and r²SCAN+rVV10's quantum vibrations of the atoms that the zero-point terms cover, with those under 50 cm⁻¹ raised to that. The spread is that of the methods with dispersion. It isn't the whole error, since tunnelling, other paths, anharmonic motion and the other atoms' entropy are left out. None is given where a barrier is too low for the theory, or from a molecule that the method binds by under 3kT. They haven't been checked against measurements, and aren't rates of growth or etching.", "tables": [{"of": "From the surface before the step over the saddle. The products lie above this saddle, so the whole step can be far slower.", "rates": [{"celsius": 25, "log10_per_second": {"r²SCAN+rVV10": 8.9, "rev-vdW-DF2": 9.2, "RPBE": 9.6}, "spread_in_decades": 0.3}, {"celsius": 250, "log10_per_second": {"r²SCAN+rVV10": 10.6, "rev-vdW-DF2": 10.8, "RPBE": 11.0}, "spread_in_decades": 0.2}, {"celsius": 600, "log10_per_second": {"r²SCAN+rVV10": 11.5, "rev-vdW-DF2": 11.6, "RPBE": 11.7}, "spread_in_decades": 0.1}]}, {"of": "Backwards from the path's end over the saddle.", "rates": [{"celsius": 25, "log10_per_second": {"r²SCAN+rVV10": 11.5, "rev-vdW-DF2": 11.3, "RPBE": 9.7}, "spread_in_decades": 0.2}, {"celsius": 250, "log10_per_second": {"r²SCAN+rVV10": 12.1, "rev-vdW-DF2": 12.0, "RPBE": 11.0}, "spread_in_decades": 0.1}, {"celsius": 600, "log10_per_second": {"r²SCAN+rVV10": null, "rev-vdW-DF2": 12.3, "RPBE": 11.8}}]}]}, "notes": ["A separate search found no form of the adsorbed product that lies more than 0.05 eV below the path's end in r²SCAN+rVV10."], "states": {"about": "All of these are r²SCAN+rVV10's, unless a key names another method. An atom's number is its place in the cell, and a bonded neighbour is any atom within about 1.3 times the sum of the covalent radii, which at a saddle can be a mere contact. Energies count from the surface before the step, with any arriving gas far away. An imaginary wavenumber is from DFT's curvature along a direction that the optimiser's model gave, so its size is a lower limit. Where a molecule has no bound empty level, its LUMO is a state of its box. A d band's centre is taken from 10 eV below the Fermi level to 5 eV above. The dipole is the whole cell's, and is positive where its positive end is on top.", "in_order": [{"state": "the surface before the step", "is": "a minimum", "energy_eV": 0.0, "lengths_Å": {"Cu65–Cl66": 5.02, "Cu51–Cl66": 2.45, "Cu52–Cl66": 2.47, "Cu55–Cl66": 2.43, "Cu56–Cl66": 2.45}, "bonded_neighbours_Å": {"Cu51": "Cl66 2.45, 8 Cu at 2.47 to 2.59", "Cu52": "Cl66 2.47, 8 Cu at 2.47 to 2.59", "Cu55": "Cl66 2.43, 8 Cu at 2.47 to 2.59", "Cu56": "Cl66 2.45, 8 Cu at 2.47 to 2.59", "Cu65": "Cu49 2.38, Cu53 2.38, Cu54 2.38, Cu50 2.38", "Cl66": "Cu55 2.43, Cu51 2.45, Cu56 2.45, Cu52 2.47"}, "bader_charges_e": {"Cu51": 0.13, "Cu52": 0.13, "Cu55": 0.14, "Cu56": 0.13, "Cu65": -0.02, "Cl66": -0.57}, "work_function_eV": 4.54, "d_band_centres_from_the_fermi_level_eV": {"Cu51": -2.65, "Cu52": -2.64, "Cu55": -2.65, "Cu56": -2.65, "Cu65": -2.23}, "dipole_e_Å": 0.05}, {"state": "the path's start", "is": "a minimum", "energy_eV": 0.0, "lengths_Å": {"Cu65–Cl66": 5.03, "Cu51–Cl66": 4.34, "Cu52–Cl66": 2.46, "Cu55–Cl66": 4.34, "Cu56–Cl66": 2.46}, "other_bonds_since_the_reactants": "Cu49–Cl66, Cu51–Cu65, Cu53–Cl66 and Cu55–Cu65 formed, and Cu49–Cu65 and Cu53–Cu65 parted"}, {"state": "the saddle", "is": "a saddle", "energy_eV": 0.23, "lengths_Å": {"Cu65–Cl66": 2.56, "Cu51–Cl66": 2.89, "Cu52–Cl66": 2.73, "Cu55–Cl66": 2.56, "Cu56–Cl66": 2.43}, "angles_deg": {"Cu51–Cl66–Cu65": 51, "Cu52–Cl66–Cu65": 105, "Cu55–Cl66–Cu65": 55, "Cu56–Cl66–Cu65": 116}, "imaginary_wavenumber_per_cm": 58, "bonded_neighbours_Å": {"Cu51": "9 Cu at 2.37 to 2.67", "Cu52": "8 Cu at 2.49 to 2.56", "Cu55": "9 Cu at 2.38 to 2.67, Cl66 2.56", "Cu56": "Cl66 2.43, 8 Cu at 2.49 to 2.58", "Cu65": "Cu51 2.37, Cu55 2.38, Cu50 2.40, Cu54 2.42, Cl66 2.56", "Cl66": "Cu56 2.43, Cu65 2.56, Cu55 2.56"}, "bader_charges_e": {"Cu51": 0.04, "Cu52": 0.09, "Cu55": 0.1, "Cu56": 0.14, "Cu65": 0.12, "Cl66": -0.59}, "work_function_eV": 4.64, "dipole_e_Å": 0.01, "other_bonds_since_the_reactants": "Cu49–Cu65 and Cu53–Cu65 parted"}, {"state": "the path's end", "is": "a minimum", "energy_eV": 0.15, "lengths_Å": {"Cu65–Cl66": 2.19, "Cu51–Cl66": 3.61, "Cu52–Cl66": 4.3, "Cu55–Cl66": 2.36, "Cu56–Cl66": 3.46}, "bonded_neighbours_Å": {"Cu51": "9 Cu at 2.41 to 2.63", "Cu52": "8 Cu at 2.47 to 2.53", "Cu55": "Cl66 2.36, 9 Cu at 2.44 to 2.63", "Cu56": "8 Cu at 2.47 to 2.53", "Cu65": "Cl66 2.19, Cu50 2.36, Cu54 2.41, Cu51 2.41, Cu55 2.44", "Cl66": "Cu65 2.19, Cu55 2.36"}, "bader_charges_e": {"Cu51": 0.0, "Cu52": -0.01, "Cu55": 0.17, "Cu56": 0.02, "Cu65": 0.23, "Cl66": -0.57}, "work_function_eV": 4.93, "dipole_e_Å": -0.15, "other_bonds_since_the_reactants": "Cu51–Cu65 and Cu55–Cu65 formed, and Cu49–Cu65 and Cu53–Cu65 parted"}, {"state": "the surface after the step", "is": "a minimum", "bonded_neighbours_Å": {"Cu51": "8 Cu at 2.49 to 2.52", "Cu52": "8 Cu at 2.49 to 2.52", "Cu55": "8 Cu at 2.49 to 2.52", "Cu56": "8 Cu at 2.49 to 2.52"}, "bader_charges_e": {"Cu51": -0.02, "Cu52": -0.02, "Cu55": -0.02, "Cu56": -0.02}, "work_function_eV": 4.66, "dipole_e_Å": 0.01}, {"state": "the leaving gas", "is": "a molecule of CuCl", "lengths_Å": {"Cu65–Cl66": 2.02}, "bonded_neighbours_Å": {"Cu65": "Cl66 2.02", "Cl66": "Cu65 2.02"}, "bader_charges_e": {"Cu65": 0.54, "Cl66": -0.54}, "homo_lumo_gap_eV": {"r²SCAN+rVV10": 2.48}}]}, "structures": {"about": "Positions in Å of the reacting groups and the atoms that hold them, with the vacuum along +z. The minima and saddles are r²SCAN+rVV10's. The slab is periodic in its plane, so two bonded atoms may be printed a cell apart.", "the path's start": "Cu49 5.00 5.06 11.36; Cu50 5.02 7.55 11.33; Cu51 5.02 10.07 11.33; Cu52 5.00 12.56 11.37; Cu53 7.59 5.06 11.37; Cu54 7.57 7.55 11.33; Cu55 7.57 10.07 11.33; Cu56 7.59 12.56 11.37; Cu65 6.29 8.82 12.90; Cl66 6.29 13.86 13.00", "the saddle": "Cu49 5.04 5.03 11.31; Cu50 5.03 7.53 11.36; Cu51 4.95 10.06 11.29; Cu52 5.02 12.60 11.36; Cu53 7.55 5.05 11.31; Cu54 7.55 7.53 11.36; Cu55 7.62 10.07 11.33; Cu56 7.58 12.62 11.39; Cu65 6.27 8.90 12.89; Cl66 6.59 11.41 13.25", "the path's end": "Cu49 5.04 5.02 11.31; Cu50 5.00 7.52 11.34; Cu51 4.99 10.06 11.32; Cu52 5.03 12.59 11.30; Cu53 7.55 5.04 11.31; Cu54 7.55 7.51 11.32; Cu55 7.62 10.13 11.43; Cu56 7.55 12.64 11.32; Cu65 6.25 8.76 12.91; Cl66 7.62 10.23 13.79"}, "run_times": ["search for an adatom's site with the learned potential PET-MAD and D3(BJ), 2 runs (66 atoms): 209 to 381 s each on 16 vCPUs (AMD EPYC).", "r²SCAN+rVV10 relaxation, with the learned potential PET-MAD choosing the steps, 5 runs (64 to 66 atoms): 98 to 633 s each on 16 vCPUs (AMD EPYC, Intel Xeon).", "r²SCAN+rVV10 single point, with a search for lower electronic states, 8 runs (64 to 66 atoms): 534 to 1,402 s each on 16 vCPUs (AMD EPYC, Intel Xeon).", "r²SCAN+rVV10 relaxations of a molecule in the DFT code, from several shapes and spins (2 atoms): 135 s on 8 vCPUs (AMD EPYC).", "search for the step's paths with the learned potential PET-MAD and D3(BJ) (66 atoms): 710 s on 16 vCPUs (AMD EPYC).", "starts for a second search with the learned potential PET-MAD and D3(BJ) (66 atoms): 313 s on 8 vCPUs (AMD EPYC).", "searches for saddles and their ends with a learned potential, and not DFT, 6 runs (66 atoms): 4 to 38 s each on one shared H100.", "single points on a second search's paths with the learned potential PET-MAD and D3(BJ) (66 atoms): 37 s on 4 vCPUs (AMD EPYC).", "r²SCAN+rVV10 search for saddles and their ends in the DFT code, with the learned potential PET-MAD choosing the steps (66 atoms): 1,673 s on 16 vCPUs (Intel Xeon).", "r²SCAN+rVV10 relaxation of a molecule in the DFT code, with the learned potential PET-MAD choosing the steps, 2 runs (2 atoms): 19 to 26 s each on 8 vCPUs (AMD EPYC, Intel Xeon).", "r²SCAN+rVV10 single point of a molecule in the DFT code, with a search for lower electronic states, 2 runs (2 atoms): 36 to 41 s each on 8 vCPUs (AMD EPYC, Intel Xeon).", "rev-vdW-DF2 single point of a molecule in the DFT code, with a search for lower electronic states (2 atoms): 25 s on 8 vCPUs (AMD EPYC).", "RPBE single point of a molecule in the DFT code, with a search for lower electronic states (2 atoms): 16 s on 8 vCPUs (AMD EPYC).", "rev-vdW-DF2 single point, with a search for lower electronic states, 2 runs (66 atoms): 270 to 356 s each on 16 vCPUs (AMD EPYC).", "RPBE single point, with a search for lower electronic states, 2 runs (66 atoms): 202 to 304 s each on 16 vCPUs (AMD EPYC).", "rev-vdW-DF2 single points on 3 structures in the DFT code, with a search for lower electronic states (66 atoms): 1,021 s on 16 vCPUs (AMD EPYC).", "RPBE single points on 3 structures in the DFT code, with a search for lower electronic states (66 atoms): 1,117 s on 16 vCPUs (Intel Xeon).", "r²SCAN+rVV10 force constants by finite differences in the DFT code, 4 runs (64 to 66 atoms): 1,176 to 2,279 s each on 16 vCPUs (AMD EPYC).", "r²SCAN+rVV10 force constants by finite differences in the DFT code (2 atoms): 52 s on 8 vCPUs (AMD EPYC).", "relaxations with a learned potential, and not DFT (66 atoms): 1 s on one shared H100."]}